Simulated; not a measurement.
{"formula": "Sm2Te2S", "space_group": "Cmcm", "property": "band gap", "method": {"name": "HSE06, without phonons or spin–orbit coupling, but for the values that name the coupling", "program": "our DFT code", "known_error": "In our tests on six semiconductors with 4f electrons in the core, HSE06's gap was narrower than the measured one, mostly an edge of absorption, by 0.35 eV on average and by up to 0.6."}, "notes": ["HSE06's band edges were sought on its k-mesh, at points where the ground state's bands lie at or near their edges, and where its own levels pointed to a narrower gap. So a place that symmetry doesn't fix is usually taken from those bands, and is only rough.", "Real 4f levels can lie within the gap, and absorb light below it.", "Coordinates of k are in the reciprocal axes of the conventional cell.", "The remaining notes are on the crystal's structure and ground state.", "Sm is calculated as trivalent, with its 4f electrons held in the core, so their moment and levels are left out. Its PAW file is pslibrary's, regenerated with an added f projector that was set by agreement with VASP.", "Sm's empty 4f level may really lie below the conduction band, and narrow the gap.", "The ground state's values with spin–orbit coupling are our DFT code's without it, plus the changes that VASP finds in r²SCAN, since our DFT code can't add it with our PAW files that hold 4f electrons in the core."], "caution": "The crystal's structure or ground state is in some doubt; see the notes after the results.", "values": {"band_gap_eV": 0.56, "gap_type": "indirect", "valence_top_at": "Γ", "conduction_bottom_at": "zone-boundary point k = (0, 1, 0)", "least_direct_gap_eV": 1.19, "least_direct_gap_at": "near k = (0, 0.67, 0)", "band_gap_with_spin_orbit_eV": 0.44, "least_direct_gap_with_spin_orbit_eV": 1.13}, "structure": {"cell": {"a": 4.275, "b": 14, "c": 9.925}, "sites": [["Sm", "4a", 0, 0, 0], ["Sm", "4c", 0, 0.2768, 0.25], ["Te", "8f", 0, 0.3493, 0.5674], ["S", "4c", 0, 0.908, 0.25]], "relaxed_in": "r²SCAN+rVV10", "starting_structure": "a guess, made by putting other elements into another crystal's structure, and relaxing or resizing it with learned potentials"}, "ground_state": {"method": "r²SCAN+rVV10", "program": "our DFT code", "energy_above_hull_meV_per_atom": 10, "band_gap_eV": 0.25, "band_gap_with_spin_orbit_eV": 0.13, "magnetic_order_without_4f_moments": "none"}, "notes_on_the_results": {"notes": ["The gap with spin–orbit coupling is HSE06's, less the 0.12 eV that the coupling takes from the gap in VASP's r²SCAN on this structure. That is only an estimate, and may be too wide, since VASP's band edges weren't searched for. The least direct gap with it is estimated in the same way. The coupling can't be added in our DFT code, since our PAW files with 4f electrons in the core are only scalar-relativistic.", "The remaining notes are on the crystal's structure and ground state.", "The ground state's band edges weren't searched for again with spin–orbit coupling, so its gap with that may be too wide."]}, "run_times": {"this_property": ["Our DFT code, HSE06 single point with band energies (10 atoms, 81 k-points, bands at 2 k-points): 3.1 min on 16 vCPUs (Intel Xeon)."]}}